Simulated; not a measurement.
{"formula": "La2RhPt3Ga4", "space_group": "P-4m2", "property": "Bader charges", "method": {"name": "r²SCAN, with Bader's analysis of the density", "program": "our DFT code", "known_error": "In our tests on over 100 crystals, our DFT code's and VASP's mean charges of an element differed by 0.01 e in the median, and by about 0.3 e at most, in perchlorates, where our DFT code's match a calculation with all the electrons."}, "notes": ["Sites are numbered by element in the order of the structure's list, and are given only where an element's atoms differ by 0.05 e or more.", "A Bader charge is not an oxidation state: in a salt it's usually smaller, and in an alloy it also counts how the atoms share the space.", "Our own script averages the atoms' charges, and gives any maximum of the density on a bond between two like atoms of a non-metal or metalloid to those atoms.", "Electrons between the atoms, as in an electride, count as an atom's unless the density has a maximum there.", "The values leave out spin–orbit coupling."], "structure": {"cell": {"a": 4.31, "c": 10.372}, "sites": [["La", "2g", 0, 0.5, 0.2505], ["Rh", "1a", 0, 0, 0], ["Pt", "1b", 0.5, 0.5, 0], ["Pt", "2g", 0, 0.5, 0.6327], ["Ga", "1c", 0.5, 0.5, 0.5], ["Ga", "1d", 0, 0, 0.5], ["Ga", "2g", 0, 0.5, 0.875]], "relaxed_in": "r²SCAN", "starting_structure": "a calculated one from the Alexandria database"}, "values": {"mean_charges_e": {"La": 1.66, "Rh": -0.68, "Pt": -1.41, "Ga": 0.39}, "charges_of_unlike_sites_e": {"Pt1": -1.14, "Pt2": -1.54, "Ga1": 0.42, "Ga2": 0.42, "Ga3": 0.37}, "mean_basin_volumes_Å3": {"La": 21.1, "Rh": 20.1, "Pt": 24.6, "Ga": 14.1}}, "ground_state": {"method": "r²SCAN", "program": "our DFT code", "energy_above_hull_meV_per_atom": 0, "magnetic_order": "none"}, "run_times": {"this_property": ["Our DFT code, r²SCAN single point with Bader charges (10 atoms, 486 k-points): 52 s on 4 vCPUs (AMD EPYC)."]}}